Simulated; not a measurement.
{"formula": "Sr4V4O11", "space_group": "Pm", "property": "band gap", "method": {"name": "HSE06, without phonons or spin–orbit coupling", "program": "dft", "known_error": "In our tests on seven magnetic oxides of Ti or V, HSE06's gap was 0.9 to 2.2 eV wider than the measured one."}, "notes": ["HSE06's band edges were sought on its k-mesh, at points where the ground state's bands lie at or near their edges, and where its own levels pointed to a narrower gap. So a place that symmetry doesn't fix is usually taken from those bands, and is only rough.", "HSE06 can hold up moments and open a false gap in a compound that is really a metal, as many with one d electron or a mixed valence are.", "Coordinates of k are in the reciprocal axes of the conventional cell.", "The remaining notes are on the crystal's structure and ground state.", "r²SCAN+U can choose the wrong magnetic order, or give one to a crystal that really has none."], "caution": "The crystal's structure or ground state is in some doubt; see the notes after the results.", "structure": {"cell": {"a": 5.548, "b": 7.708, "c": 5.529, "beta": 90.72}, "sites": [["Sr", "2c", 0, 0.2295, 0], ["Sr", "2c", 0.4829, 0.2366, 0.5016], ["V", "1a", 0.506, 0, 0.9948], ["V", "1a", 0.9897, 0, 0.5014], ["V", "1b", 0.4586, 0.5, 0.0162], ["V", "1b", 0.9864, 0.5, 0.4824], ["O", "1a", 0.2489, 0, 0.2494], ["O", "1a", 0.2424, 0, 0.7568], ["O", "1a", 0.7413, 0, 0.7447], ["O", "1a", 0.7486, 0, 0.2451], ["O", "1b", 0.1974, 0.5, 0.2078], ["O", "1b", 0.2658, 0.5, 0.7266], ["O", "1b", 0.6924, 0.5, 0.3206], ["O", "2c", 0.5325, 0.2718, 0.98], ["O", "2c", 0.9871, 0.2478, 0.5087]], "relaxed_in": "r²SCAN+U (U = 1 eV on V)", "starting_structure": "a calculated one from the Open Quantum Materials Database"}, "values": {"band_gap_eV": 1.6, "gap_type": "direct", "valence_top_at": "near k = (0.45, 0.5, −0.08)", "conduction_bottom_at": "near k = (0.45, 0.5, −0.08)", "least_direct_gap_eV": 1.6, "sizes_of_the_largest_moments_within_atomic_spheres_μB": {"V": 1.4}}, "ground_state": {"method": "r²SCAN+U", "program": "dft", "energy_above_hull_meV_per_atom": 31, "band_gap_eV": 0.43, "magnetic_order": "ferromagnetic", "kind_of_order_is_decided_in_this_method": false}, "notes_on_the_results": {"notes": ["Both edges belong to the majority spin.", "The conduction bands are as low at the zone-boundary point k = (0.5, 0.5, 0), to within 0.01 eV.", "The remaining notes are on the crystal's structure and ground state.", "The magnetic order is undecided, since the runs disagree on how the lowest states rank."]}, "run_times": {"this_property": ["HSE06 single point with band energies (19 atoms, 45 k-points, bands at 14 k-points, spin-polarised): 2.3 min on 16 vCPUs (AMD EPYC)."]}}